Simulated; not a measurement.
{"material": "ZnO/Cd₀.₁₂₅Zn₀.₈₇₅O on ZnO(0001)", "family": "junctions of wurtzite nitrides and oxides", "design": {"substrate": "ZnO", "face": "0001", "first": "ZnO", "second": "Cd0.125Zn0.875O"}, "junction": "ZnO/Cd₀.₁₂₅Zn₀.₈₇₅O on ZnO(0001)", "substrate": "ZnO", "face": "0001", "method": "VASP. Each layer is strained to the substrate's lattice and relaxed in r²SCAN+rVV10. Its band edges are HSE06's, plus the shift that spin–orbit coupling gives the valence edge in r²SCAN. A superlattice of the two, relaxed in r²SCAN, lines them up. An alloy's conduction edge is the centre of its lowest unfolded valley.", "check_against_measurements": {"summary": "Against ten measured wurtzite junctions, all with GaN or ZnO as one side, changes in the barrier for holes were worse than predicting none. That comes from ScAlN on GaN, which missed a second-hand value (Jin et al., 2020, as quoted by Lonergan et al., 2026) by 0.79 eV. Our DFT code gives the same barrier within 0.01, and the cause is unchecked. Scandium was left out of these rules after that was seen. The other nine missed by 0.07 on average, where their measured barriers average only 0.11 and none is over 0.25, so they miss the bar too. Of four barriers for electrons, two came out at about half the measured value, and one at over twice it. Larger barriers are unchecked, and the gaps weren't scored.", "properties": {"barrier for electrons": {"bar": "missed, with only four measured junctions against the six needed, which were 0.18 eV off on barriers that average 0.33", "least_change_taken_as_resolved": "0.35 eV"}, "barrier for holes": {"bar": "missed, with an error in a change of 0.25 eV, or 0.09 without one junction with scandium, where predicting no change has 0.17 and the bar is half of that", "least_change_taken_as_resolved": "0.35 eV"}}, "failed": {"barrier for holes, counting one junction with scandium, which was then left out of the family": "an error in a change of 0.25 eV, against a bar of 0.09 and 0.17 for predicting no change"}}, "limits": "The atoms are at rest and the interfaces abrupt. Each layer is taken as coherent and uniform, whether or not it could be grown so. This method's gaps are mostly too small, by up to about 0.3 eV in cubic III–V compounds, 0.5 in cubic II–VI ones and 0.9 in ZnO, so it can close a narrow gap that is really open. On this polar face the layers' polarisation gives them fields. The barriers are the steps at the interfaces, without those. An alloy's small cell can split its top valence bands without any strain, which lifts its valence edge. The small cell also mixes the valleys, so the conduction edge can lie 0.3 eV above the cell's lowest level, and is then uncertain by about 0.1. The line-up is the mean over two cuts of the alloy's cell, of which the first is shown.", "definition": "A barrier is the step in energy that a carrier meets in passing from the first layer into the second, as the mean of the superlattice's two interfaces. For electrons it is the second layer's conduction edge less the first's, and for holes the first layer's valence edge less the second's.", "barriers_eV": {"HSE06": {"electrons": -0.299, "holes": -0.056}, "HSE06 with spin–orbit coupling": {"electrons": -0.299, "holes": -0.053}}, "alignment_as_calculated": "of type I, with both carriers in the second layer, though its smaller barrier is near enough to zero for the method's error to change the type", "fields_along_0001_in_the_superlattices_layers_MV_per_cm": [2.8, -2.0], "first_layer": {"material": "ZnO", "cell": "four atoms", "unstrained_a_by_Vegards_law_A": 3.228, "mean_strain_in_plane_percent": 0.0, "strain_along_growth_axis_percent": -0.02, "mean_tensile_stress_in_plane_GPa": -0.1, "mean_bond_lengths_A": {"Zn–O": 1.97}, "band_gap_eV": {"HSE06": 2.491, "HSE06 with spin–orbit coupling": 2.472}, "HSE06_valleys_above_conduction_edge_eV": {"Γ": [-0.0], "U": [4.82, 4.82, 4.82], "M": [5.35, 5.35, 5.35], "K": [6.86]}, "r2SCAN_splitting_of_top_two_valence_bands_eV": 0.036, "structure_before_relaxing": {"cell_A": [[3.228, 0.0, 0.0], [-1.614, 2.796, 0.0], [0.0, 0.0, 5.214]], "symbols": ["Zn", "O", "Zn", "O"], "positions_A": [[0.0, 1.864, 1.304], [0.0, 1.864, 3.259], [1.614, 0.932, 3.91], [1.614, 0.932, 0.652]]}, "structure_after_relaxing": {"cell_A": [[3.228, 0.0, 0.0], [-1.614, 2.796, 0.0], [0.0, 0.0, 5.213]], "symbols": ["Zn", "O", "Zn", "O"], "positions_A": [[0.0, 1.864, 1.293], [-0.0, 1.864, 3.268], [1.614, 0.932, 3.899], [1.614, 0.932, 0.662]]}}, "second_layer": {"material": "Cd0.125Zn0.875O", "cell": "one special quasirandom structure of 32 atoms", "unstrained_a_by_Vegards_law_A": 3.274, "mean_strain_in_plane_percent": -1.41, "strain_along_growth_axis_percent": 1.31, "mean_tensile_stress_in_plane_GPa": -2.9, "mean_bond_lengths_A": {"Cd–O": 2.153, "Zn–O": 1.968}, "band_gap_eV": {"HSE06": 2.136, "HSE06 with spin–orbit coupling": 2.12}, "HSE06_valleys_above_conduction_edge_eV": {"Γ": [0.0], "U": [4.77, 4.75, 4.77], "M": [5.25, 5.26, 5.25], "K": [6.54]}, "r2SCAN_splitting_of_top_two_valence_bands_by_strain_and_the_cells_low_symmetry_eV": 0.029, "structure_before_relaxing": {"cell_A": [[6.456, 0.0, 0.0], [-3.228, 5.591, 0.0], [0.0, 0.0, 10.672]], "symbols": ["Cd", "O", "Zn", "O", "Zn", "O", "Zn", "O", "Zn", "O", "Cd", "O", "Zn", "O", "Zn", "O", "Zn", "O", "Zn", "O", "Zn", "O", "Zn", "O", "Zn", "O", "Zn", "O", "Zn", "O", "Zn", "O"], "positions_A": [[0.0, 1.864, 1.334], [0.0, 1.864, 3.335], [1.614, 0.932, 4.002], [1.614, 0.932, 0.667], [0.0, 1.864, 6.67], [0.0, 1.864, 8.671], [1.614, 0.932, 9.338], [1.614, 0.932, 6.003], [-1.614, 4.659, 1.334], [-1.614, 4.659, 3.335], [0.0, 3.727, 4.002], [0.0, 3.727, 0.667], [-1.614, 4.659, 6.67], [-1.614, 4.659, 8.671], [0.0, 3.727, 9.338], [0.0, 3.727, 6.003], [3.228, 1.864, 1.334], [3.228, 1.864, 3.335], [4.842, 0.932, 4.002], [4.842, 0.932, 0.667], [3.228, 1.864, 6.67], [3.228, 1.864, 8.671], [4.842, 0.932, 9.338], [4.842, 0.932, 6.003], [1.614, 4.659, 1.334], [1.614, 4.659, 3.335], [3.228, 3.727, 4.002], [3.228, 3.727, 0.667], [1.614, 4.659, 6.67], [1.614, 4.659, 8.671], [3.228, 3.727, 9.338], [3.228, 3.727, 6.003]]}, "structure_after_relaxing": {"cell_A": [[6.456, 0.0, 0.0], [-3.228, 5.591, 0.0], [0.0, 0.0, 10.721]], "symbols": ["Cd", "O", "Zn", "O", "Zn", "O", "Zn", "O", "Zn", "O", "Cd", "O", "Zn", "O", "Zn", "O", "Zn", "O", "Zn", "O", "Zn", "O", "Zn", "O", "Zn", "O", "Zn", "O", "Zn", "O", "Zn", "O"], "positions_A": [[0.0, 1.868, 1.383], [-0.0, 1.777, 3.534], [1.642, 0.92, 4.073], [1.734, 0.894, 0.565], [-0.0, 1.795, 6.746], [0.0, 1.841, 8.725], [1.639, 0.93, 9.339], [1.625, 0.897, 6.051], [-1.622, 4.675, 1.268], [-1.722, 4.745, 3.232], [0.0, 3.827, 4.152], [0.0, 3.856, 0.556], [-1.661, 4.644, 6.764], [-1.646, 4.651, 8.72], [-0.0, 3.732, 9.31], [0.0, 3.706, 6.307], [3.228, 1.859, 1.361], [3.228, 1.868, 3.354], [4.814, 0.92, 4.073], [4.722, 0.894, 0.565], [3.228, 1.866, 6.685], [3.228, 1.878, 8.649], [4.817, 0.93, 9.339], [4.831, 0.897, 6.051], [1.622, 4.675, 1.268], [1.722, 4.745, 3.232], [3.228, 3.748, 3.984], [3.228, 3.706, 0.658], [1.661, 4.644, 6.764], [1.646, 4.651, 8.72], [3.228, 3.7, 9.409], [3.228, 3.719, 5.974]]}}, "superlattice_before_relaxing": {"cell_A": [[6.456, 0.0, 0.0], [-3.228, 5.591, 0.0], [0.0, 0.0, 31.72]], "symbols": ["Zn", "O", "Zn", "O", "Zn", "O", "Zn", "O", "Zn", "O", "Zn", "O", "Zn", "O", "Zn", "O", "Zn", "O", "Zn", "O", "Zn", "O", "Zn", "O", "Zn", "O", "Zn", "O", "Zn", "O", "Zn", "O", "Zn", "O", "Zn", "O", "Zn", "O", "Zn", "O", "Zn", "O", "Zn", "O", "Zn", "O", "Zn", "O", "Cd", "O", "Zn", "O", "Zn", "O", "Zn", "O", "Zn", "O", "Cd", "O", "Zn", "O", "Zn", "O", "Zn", "O", "Zn", "O", "Zn", "O", "Zn", "O", "Zn", "O", "Zn", "O", "Zn", "O", "Zn", "O", "Cd", "O", "Zn", "O", "Zn", "O", "Cd", "O", "Zn", "O", "Zn", "O", "Zn", "O", "Zn", "O"], "positions_A": [[0.0, 1.864, 1.293], [-0.0, 1.864, 3.268], [1.614, 0.932, 3.899], [1.614, 0.932, 0.662], [0.0, 1.864, 6.506], [-0.0, 1.864, 8.481], [1.614, 0.932, 9.112], [1.614, 0.932, 5.875], [0.0, 1.864, 11.719], [-0.0, 1.864, 13.694], [1.614, 0.932, 14.325], [1.614, 0.932, 11.088], [-1.614, 4.659, 1.293], [-1.614, 4.659, 3.268], [-0.0, 3.727, 3.899], [0.0, 3.727, 0.662], [-1.614, 4.659, 6.506], [-1.614, 4.659, 8.481], [-0.0, 3.727, 9.112], [0.0, 3.727, 5.875], [-1.614, 4.659, 11.719], [-1.614, 4.659, 13.694], [-0.0, 3.727, 14.325], [0.0, 3.727, 11.088], [3.228, 1.864, 1.293], [3.228, 1.864, 3.268], [4.842, 0.932, 3.899], [4.842, 0.932, 0.662], [3.228, 1.864, 6.506], [3.228, 1.864, 8.481], [4.842, 0.932, 9.112], [4.842, 0.932, 5.875], [3.228, 1.864, 11.719], [3.228, 1.864, 13.694], [4.842, 0.932, 14.325], [4.842, 0.932, 11.088], [1.614, 4.659, 1.293], [1.614, 4.659, 3.268], [3.228, 3.727, 3.899], [3.228, 3.727, 0.662], [1.614, 4.659, 6.506], [1.614, 4.659, 8.481], [3.228, 3.727, 9.112], [3.228, 3.727, 5.875], [1.614, 4.659, 11.719], [1.614, 4.659, 13.694], [3.228, 3.727, 14.325], [3.228, 3.727, 11.088], [0.0, 1.868, 17.022], [-0.0, 1.777, 19.173], [1.642, 0.92, 19.712], [1.734, 0.894, 16.204], [-0.0, 1.795, 22.385], [0.0, 1.841, 24.364], [1.639, 0.93, 24.978], [1.625, 0.897, 21.69], [-1.622, 4.675, 16.907], [-1.722, 4.745, 18.871], [0.0, 3.827, 19.791], [0.0, 3.856, 16.195], [-1.661, 4.644, 22.403], [-1.646, 4.651, 24.359], [-0.0, 3.732, 24.949], [0.0, 3.706, 21.946], [3.228, 1.859, 17.0], [3.228, 1.868, 18.993], [4.814, 0.92, 19.712], [4.722, 0.894, 16.204], [3.228, 1.866, 22.324], [3.228, 1.878, 24.288], [4.817, 0.93, 24.978], [4.831, 0.897, 21.69], [1.622, 4.675, 16.907], [1.722, 4.745, 18.871], [3.228, 3.748, 19.623], [3.228, 3.706, 16.297], [1.661, 4.644, 22.403], [1.646, 4.651, 24.359], [3.228, 3.7, 25.048], [3.228, 3.719, 21.613], [0.0, 1.868, 27.743], [-0.0, 1.777, 29.894], [1.642, 0.92, 30.432], [1.734, 0.894, 26.924], [-1.622, 4.675, 27.627], [-1.722, 4.745, 29.592], [0.0, 3.827, 30.512], [0.0, 3.856, 26.916], [3.228, 1.859, 27.721], [3.228, 1.868, 29.714], [4.814, 0.92, 30.432], [4.722, 0.894, 26.924], [1.622, 4.675, 27.627], [1.722, 4.745, 29.592], [3.228, 3.748, 30.344], [3.228, 3.706, 27.017]]}, "superlattice_after_relaxing": {"cell_A": [[6.456, 0.0, 0.0], [-3.228, 5.591, 0.0], [0.0, 0.0, 31.72]], "symbols": ["Zn", "O", "Zn", "O", "Zn", "O", "Zn", "O", "Zn", "O", "Zn", "O", "Zn", "O", "Zn", "O", "Zn", "O", "Zn", "O", "Zn", "O", "Zn", "O", "Zn", "O", "Zn", "O", "Zn", "O", "Zn", "O", "Zn", "O", "Zn", "O", "Zn", "O", "Zn", "O", "Zn", "O", "Zn", "O", "Zn", "O", "Zn", "O", "Cd", "O", "Zn", "O", "Zn", "O", "Zn", "O", "Zn", "O", "Cd", "O", "Zn", "O", "Zn", "O", "Zn", "O", "Zn", "O", "Zn", "O", "Zn", "O", "Zn", "O", "Zn", "O", "Zn", "O", "Zn", "O", "Cd", "O", "Zn", "O", "Zn", "O", "Cd", "O", "Zn", "O", "Zn", "O", "Zn", "O", "Zn", "O"], "positions_A": [[-0.0, 1.789, 1.3], [0.0, 1.812, 3.276], [1.621, 0.907, 3.917], [1.633, 0.889, 0.651], [0.001, 1.829, 6.512], [0.001, 1.835, 8.478], [1.61, 0.9, 9.119], [1.619, 0.9, 5.882], [0.002, 1.861, 11.729], [0.001, 1.884, 13.701], [1.634, 0.946, 14.282], [1.609, 0.923, 11.084], [-1.656, 4.638, 1.355], [-1.631, 4.63, 3.312], [0.0, 3.684, 3.889], [-0.0, 3.702, 0.895], [-1.603, 4.625, 6.514], [-1.608, 4.631, 8.48], [0.002, 3.696, 9.121], [0.001, 3.689, 5.866], [-1.616, 4.649, 11.715], [-1.623, 4.665, 13.676], [0.0, 3.758, 14.317], [0.002, 3.72, 11.085], [3.228, 1.861, 1.29], [3.228, 1.844, 3.258], [4.835, 0.907, 3.917], [4.822, 0.889, 0.651], [3.229, 1.823, 6.534], [3.229, 1.83, 8.496], [4.849, 0.9, 9.119], [4.839, 0.899, 5.882], [3.23, 1.864, 11.682], [3.229, 1.894, 13.642], [4.823, 0.946, 14.282], [4.851, 0.923, 11.083], [1.656, 4.638, 1.355], [1.631, 4.63, 3.312], [3.228, 3.687, 3.959], [3.228, 3.712, 0.582], [1.605, 4.625, 6.514], [1.611, 4.631, 8.48], [3.23, 3.702, 9.105], [3.229, 3.689, 5.913], [1.621, 4.649, 11.715], [1.624, 4.665, 13.676], [3.229, 3.733, 14.332], [3.23, 3.727, 11.065], [-0.0, 1.876, 17.05], [-0.001, 1.808, 19.202], [1.645, 0.951, 19.713], [1.73, 0.909, 16.23], [-0.001, 1.821, 22.37], [-0.001, 1.862, 24.355], [1.637, 0.952, 24.964], [1.626, 0.922, 21.693], [-1.632, 4.696, 16.933], [-1.731, 4.772, 18.895], [-0.001, 3.863, 19.791], [-0.001, 3.876, 16.269], [-1.662, 4.672, 22.395], [-1.647, 4.674, 24.353], [-0.001, 3.754, 24.924], [-0.001, 3.733, 21.949], [3.228, 1.885, 16.992], [3.227, 1.893, 18.995], [4.81, 0.951, 19.713], [4.725, 0.909, 16.23], [3.227, 1.889, 22.318], [3.227, 1.896, 24.282], [4.817, 0.952, 24.964], [4.828, 0.922, 21.693], [1.631, 4.696, 16.933], [1.73, 4.772, 18.895], [3.227, 3.765, 19.637], [3.228, 3.732, 16.308], [1.66, 4.672, 22.395], [1.645, 4.674, 24.353], [3.227, 3.72, 25.025], [3.227, 3.742, 21.625], [-0.001, 1.883, 27.718], [-0.0, 1.784, 29.873], [1.645, 0.927, 30.395], [1.734, 0.913, 26.91], [-1.622, 4.69, 27.591], [-1.728, 4.756, 29.559], [-0.001, 3.842, 30.457], [-0.001, 3.87, 26.896], [3.227, 1.88, 27.689], [3.228, 1.876, 29.683], [4.81, 0.927, 30.395], [4.721, 0.913, 26.91], [1.62, 4.69, 27.591], [1.727, 4.756, 29.559], [3.227, 3.753, 30.303], [3.227, 3.725, 26.995]]}, "run_times": ["r²SCAN+rVV10 relaxation of a strained layer in VASP, 2 runs (4 to 32 atoms): 170 to 1,821 s each on 16 vCPUs (AMD EPYC, Intel Xeon).", "r²SCAN and HSE06 levels of a strained layer in VASP, 2 runs (4 to 32 atoms): 267 to 4,910 s each on 16 vCPUs (AMD EPYC, Intel Xeon).", "r²SCAN levels of a strained layer, without and with spin–orbit coupling, in VASP, 2 runs (4 to 32 atoms): 101 to 822 s each on 16 vCPUs (AMD EPYC, Intel Xeon).", "r²SCAN relaxation of the superlattice in VASP, 2 runs (96 atoms): 1,814 to 2,175 s each on 60 vCPUs (AMD EPYC, Intel Xeon)."]}